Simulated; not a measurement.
{"formula": "Ca4MgAl2Si3O14", "space_group": "P1", "property": "Raman spectrum", "method": {"name": "harmonic modes at Γ, from force constants, Born charges and Raman tensors by perturbation theory in r²SCAN, with Placzek's formula for a powder's areas at 532 nm and 300 K, off resonance", "program": "The DFT code, with our own scripts for the modes, their symmetries and their areas", "known_error": "In our tests on 40 insulators, half of 110 measured Raman lines were met within 1.4%, and nine in ten within 7%; the line of largest area was the one that is measured strongest in 8 of 10 crystals (whose spectra we took from memory), and no efficiency was set against a measured one."}, "notes": ["Strongest means of largest area. Widths aren't calculated, and a narrow line may stand taller.", "Only a few kinds of bond are examined in naming a mode's motion, so it may also stretch others.", "Stability away from Γ wasn't calculated.", "The remaining notes are on the crystal's structure and ground state.", "The gap in r²SCAN is typically 20 to 30% too narrow, by our tests."], "caution": "Some of these results are doubtful; see the notes after them.", "structure": {"cell": {"a": 5.023, "b": 7.742, "c": 7.777, "alpha": 90.12, "beta": 89.68, "gamma": 89.62}, "sites": [["Ca", "1a", 0, 0, 0], ["Ca", "1a", 0.0238, 0.3421, 0.332], ["Ca", "1a", 0.0233, 0.849, 0.5247], ["Ca", "1a", 0.0347, 0.5292, 0.8442], ["Mg", "1a", 0.5222, 0.1776, 0.6641], ["Al", "1a", 0.5291, 0.6765, 0.1741], ["Al", "1a", 0.5688, 0.8137, 0.8133], ["Si", "1a", 0.4626, 0.0313, 0.3042], ["Si", "1a", 0.4741, 0.3224, 0.0303], ["Si", "1a", 0.585, 0.5349, 0.5222], ["O", "1a", 0.2275, 0.8096, 0.8139], ["O", "1a", 0.266, 0.5389, 0.5169], ["O", "1a", 0.3056, 0.0904, 0.477], ["O", "1a", 0.3316, 0.2924, 0.8483], ["O", "1a", 0.3312, 0.4989, 0.1093], ["O", "1a", 0.3242, 0.8483, 0.2467], ["O", "1a", 0.3469, 0.168, 0.1556], ["O", "1a", 0.7083, 0.6628, 0.6683], ["O", "1a", 0.7283, 0.6058, 0.3442], ["O", "1a", 0.7257, 0.7455, 0.0046], ["O", "1a", 0.7294, 0.3513, 0.5545], ["O", "1a", 0.7383, 0.9995, 0.7567], ["O", "1a", 0.7804, 0.0276, 0.3053], ["O", "1a", 0.792, 0.3239, 0.039]], "relaxed_in": "r²SCAN", "starting_structure": "a calculated one from the Materials Project"}, "values": {"lines_allowed_by_symmetry": 69, "strongest_line_cm-1": 638, "strongest_line_percent_of_area": 11, "strongest_line_efficiency_1e-9_per_cm_per_sr": 9.6, "total_efficiency_1e-9_per_cm_per_sr": 89, "lines": [{"frequency_cm-1": 54, "symmetry": "A", "area_percent_of_strongest": 24, "kinetic_energy_and_motion": "O 58%, Ca 35%"}, {"frequency_cm-1": 83, "symmetry": "A", "area_percent_of_strongest": 25, "kinetic_energy_and_motion": "O 50%, Ca 39%"}, {"frequency_cm-1": 90, "symmetry": "A", "area_percent_of_strongest": 41, "kinetic_energy_and_motion": "Ca 70%, O 24%"}, {"frequency_cm-1": 96, "symmetry": "A", "area_percent_of_strongest": 3, "kinetic_energy_and_motion": "Ca 49%, O 41%"}, {"frequency_cm-1": 130, "symmetry": "A", "area_percent_of_strongest": 3, "kinetic_energy_and_motion": "Ca 69%, O 24%"}, {"frequency_cm-1": 143, "symmetry": "A", "area_percent_of_strongest": 6, "kinetic_energy_and_motion": "Ca 60%, O 29%"}, {"frequency_cm-1": 149, "symmetry": "A", "area_percent_of_strongest": 8, "kinetic_energy_and_motion": "Ca 65%, O 25%"}, {"frequency_cm-1": 163, "symmetry": "A", "area_percent_of_strongest": 2, "kinetic_energy_and_motion": "Ca 57%, O 30%"}, {"frequency_cm-1": 169, "symmetry": "A", "area_percent_of_strongest": 7, "kinetic_energy_and_motion": "O 44%, Ca 33%, Si 16%"}, {"frequency_cm-1": 172, "symmetry": "A", "area_percent_of_strongest": 4, "kinetic_energy_and_motion": "Ca 46%, O 29%"}, {"frequency_cm-1": 173, "symmetry": "A", "area_percent_of_strongest": 4, "kinetic_energy_and_motion": "Ca 41%, O 41%"}, {"frequency_cm-1": 184, "symmetry": "A", "area_percent_of_strongest": 5, "kinetic_energy_and_motion": "O 56%, Ca 21%"}, {"frequency_cm-1": 185, "symmetry": "A", "area_percent_of_strongest": 4, "kinetic_energy_and_motion": "O 45%, Ca 36%"}, {"frequency_cm-1": 199, "symmetry": "A", "area_percent_of_strongest": 14, "kinetic_energy_and_motion": "O 56%, Ca 24%"}, {"frequency_cm-1": 203, "symmetry": "A", "area_percent_of_strongest": 12, "kinetic_energy_and_motion": "O 70%, Si 15%"}, {"frequency_cm-1": 205, "symmetry": "A", "area_percent_of_strongest": 9, "kinetic_energy_and_motion": "O 53%, Ca 15%"}, {"frequency_cm-1": 215, "symmetry": "A", "area_percent_of_strongest": 4, "kinetic_energy_and_motion": "O 55%, Ca 25%"}, {"frequency_cm-1": 226, "symmetry": "A", "area_percent_of_strongest": 8, "kinetic_energy_and_motion": "O 43%, Ca 33%, Al 17%"}, {"frequency_cm-1": 231, "symmetry": "A", "area_percent_of_strongest": 22, "kinetic_energy_and_motion": "Ca 45%, O 39%"}, {"frequency_cm-1": 240, "symmetry": "A", "area_percent_of_strongest": 11, "kinetic_energy_and_motion": "O 62%, Ca 22%"}, {"frequency_cm-1": 242, "symmetry": "A", "area_percent_of_strongest": 11, "kinetic_energy_and_motion": "O 72%"}, {"frequency_cm-1": 251, "symmetry": "A", "area_percent_of_strongest": 7, "kinetic_energy_and_motion": "Ca 43%, O 40%"}, {"frequency_cm-1": 254, "symmetry": "A", "area_percent_of_strongest": 20, "kinetic_energy_and_motion": "O 75%"}, {"frequency_cm-1": 261, "symmetry": "A", "area_percent_of_strongest": 5, "kinetic_energy_and_motion": "Ca 49%, O 43%"}, {"frequency_cm-1": 271, "symmetry": "A", "area_percent_of_strongest": 7, "kinetic_energy_and_motion": "O 66%, Ca 19%"}, {"frequency_cm-1": 277, "symmetry": "A", "area_percent_of_strongest": 15, "kinetic_energy_and_motion": "O 69%, Ca 26%"}, {"frequency_cm-1": 284, "symmetry": "A", "area_percent_of_strongest": 9, "kinetic_energy_and_motion": "O 64%"}, {"frequency_cm-1": 293, "symmetry": "A", "area_percent_of_strongest": 10, "kinetic_energy_and_motion": "O 68%, Ca 20%"}, {"frequency_cm-1": 300, "symmetry": "A", "area_percent_of_strongest": 13, "kinetic_energy_and_motion": "O 69%, Ca 19%"}, {"frequency_cm-1": 306, "symmetry": "A", "area_percent_of_strongest": 18, "kinetic_energy_and_motion": "O 76%"}, {"frequency_cm-1": 320, "symmetry": "A", "area_percent_of_strongest": 29, "kinetic_energy_and_motion": "O 63%, Ca 22%"}, {"frequency_cm-1": 328, "symmetry": "A", "area_percent_of_strongest": 4, "kinetic_energy_and_motion": "O 47%, Ca 24%"}, {"frequency_cm-1": 354, "symmetry": "A", "area_percent_of_strongest": 4, "kinetic_energy_and_motion": "O 58%, Mg 17%"}, {"frequency_cm-1": 357, "symmetry": "A", "area_percent_of_strongest": 2, "kinetic_energy_and_motion": "O 59%, Mg 18%"}, {"frequency_cm-1": 374, "symmetry": "A", "area_percent_of_strongest": 6, "kinetic_energy_and_motion": "O 56%, Ca 19%"}, {"frequency_cm-1": 400, "symmetry": "A", "area_percent_of_strongest": 3, "kinetic_energy_and_motion": "O 63%, Mg 16%"}, {"frequency_cm-1": 403, "symmetry": "A", "area_percent_of_strongest": 3, "kinetic_energy_and_motion": "O 69%, Al 16%"}, {"frequency_cm-1": 409, "symmetry": "A", "area_percent_of_strongest": 2, "kinetic_energy_and_motion": "O 65%, Al 18%"}, {"frequency_cm-1": 440, "symmetry": "A", "area_percent_of_strongest": 3, "kinetic_energy_and_motion": "O 58%, Al 24%"}, {"frequency_cm-1": 450, "symmetry": "A", "area_percent_of_strongest": 5, "kinetic_energy_and_motion": "O 65%, Si 32%"}, {"frequency_cm-1": 463, "symmetry": "A", "area_percent_of_strongest": 7, "kinetic_energy_and_motion": "O 68%, Si 24%"}, {"frequency_cm-1": 479, "symmetry": "A", "area_percent_of_strongest": 9, "kinetic_energy_and_motion": "O 78%, Si 17%"}, {"frequency_cm-1": 486, "symmetry": "A", "area_percent_of_strongest": 2, "kinetic_energy_and_motion": "O 86%"}, {"frequency_cm-1": 511, "symmetry": "A", "area_percent_of_strongest": 3, "kinetic_energy_and_motion": "O 85%"}, {"frequency_cm-1": 527, "symmetry": "A", "area_percent_of_strongest": 3, "kinetic_energy_and_motion": "O 84%"}, {"frequency_cm-1": 530, "symmetry": "A", "area_percent_of_strongest": 3, "kinetic_energy_and_motion": "O 88%"}, {"frequency_cm-1": 584, "symmetry": "A", "area_percent_of_strongest": 5, "kinetic_energy_and_motion": "O 60%, Mg 23%"}, {"frequency_cm-1": 593, "symmetry": "A", "area_percent_of_strongest": 10, "kinetic_energy_and_motion": "O 62%, Mg 23%"}, {"frequency_cm-1": 608, "symmetry": "A", "area_percent_of_strongest": 76, "kinetic_energy_and_motion": "O 67%"}, {"frequency_cm-1": 631, "symmetry": "A", "area_percent_of_strongest": 6, "kinetic_energy_and_motion": "O 54%, Si 23%"}, {"frequency_cm-1": 638, "symmetry": "A", "area_percent_of_strongest": 100, "kinetic_energy_and_motion": "O 60%, Al 16%"}, {"frequency_cm-1": 660, "symmetry": "A", "area_percent_of_strongest": 69, "kinetic_energy_and_motion": "O 62%, Si 25%"}, {"frequency_cm-1": 670, "symmetry": "A", "area_percent_of_strongest": 4, "kinetic_energy_and_motion": "O 47%, Si 28%, Al 24%"}, {"frequency_cm-1": 686, "symmetry": "A", "area_percent_of_strongest": 2, "kinetic_energy_and_motion": "O 49%, Al 31%, Si 18%"}, {"frequency_cm-1": 709, "symmetry": "A", "area_percent_of_strongest": 5, "kinetic_energy_and_motion": "O 48%, Al 29%, Si 21%"}, {"frequency_cm-1": 773, "symmetry": "A", "area_percent_of_strongest": 20, "kinetic_energy_and_motion": "O 69%, Al 28%"}, {"frequency_cm-1": 831, "symmetry": "A", "area_percent_of_strongest": 4, "kinetic_energy_and_motion": "O 62%, Al 37%"}, {"frequency_cm-1": 853, "symmetry": "A", "area_percent_of_strongest": 2, "kinetic_energy_and_motion": "O 80%; stretches Si–O"}, {"frequency_cm-1": 855, "symmetry": "A", "area_percent_of_strongest": 3, "kinetic_energy_and_motion": "O 68%, Al 29%"}, {"frequency_cm-1": 906, "symmetry": "A", "area_percent_of_strongest": 19, "kinetic_energy_and_motion": "O 73%, Si 23%; stretches Si–O"}, {"frequency_cm-1": 909, "symmetry": "A", "area_percent_of_strongest": 66, "kinetic_energy_and_motion": "O 74%, Si 24%; stretches Si–O"}, {"frequency_cm-1": 916, "symmetry": "A", "area_percent_of_strongest": 50, "kinetic_energy_and_motion": "O 71%, Si 26%; stretches Si–O"}, {"frequency_cm-1": 928, "symmetry": "A", "area_percent_of_strongest": 19, "kinetic_energy_and_motion": "O 73%, Si 25%; stretches Si–O"}, {"frequency_cm-1": 966, "symmetry": "A", "area_percent_of_strongest": 24, "kinetic_energy_and_motion": "O 66%, Si 32%; stretches Si–O"}, {"frequency_cm-1": 974, "symmetry": "A", "area_percent_of_strongest": 14, "kinetic_energy_and_motion": "O 74%, Si 25%; stretches Si–O"}, {"frequency_cm-1": 996, "symmetry": "A", "area_percent_of_strongest": 3, "kinetic_energy_and_motion": "O 63%, Si 35%; stretches Si–O"}, {"frequency_cm-1": 1013, "symmetry": "A", "area_percent_of_strongest": 4, "kinetic_energy_and_motion": "O 62%, Si 37%; stretches Si–O"}, {"frequency_cm-1": 1018, "symmetry": "A", "area_percent_of_strongest": 3, "kinetic_energy_and_motion": "O 66%, Si 31%; stretches Si–O"}, {"frequency_cm-1": 1026, "symmetry": "A", "area_percent_of_strongest": 3, "kinetic_energy_and_motion": "O 56%, Si 44%; stretches Si–O"}], "optical_modes_by_where_symmetry_allows_them": {"Raman and infrared": "69A"}, "mean_electronic_permittivity": 2.79}, "ground_state": {"method": "r²SCAN", "program": "dft", "energy_above_hull_meV_per_atom": 35, "magnetic_order": "none"}, "notes_on_the_results": {"notes": ["The line at 608 cm⁻¹ is 76% as strong as the strongest, so the calculation's error could make them change places.", "In the vibration at 638 cm⁻¹, with the largest move of an atom taken as 0.1 Å, the first-order changes of length include 0.00 to +0.06 Å for Si–O (1.60 to 1.67 Å long, and changing most at 1.63), −0.02 to +0.11 Å for Al–O (1.71 to 1.78 Å long, and changing most at 1.76), −0.08 to +0.09 Å for Mg–O (1.90 to 1.94 Å long, and changing most at 1.91) and −0.08 to +0.02 Å for Ca–O (2.27 to 2.69 Å long, and changing most at 2.37).", "For the three strongest lines, the sites with at least 15% of the kinetic energy are: O8 (22%) in the A line at 638 cm⁻¹; none in the A line at 608 cm⁻¹; O7 (16%) in the A line at 660 cm⁻¹. An element's sites are numbered in the structure's order.", "Polar modes are given at their transverse frequencies, with only the Raman area that is scattered within about 15 cm⁻¹ of those. Their longitudinal and oblique waves scatter at other frequencies, up to 1083 cm⁻¹, and are left out of the lines, the total and the shares."]}, "run_times": {"this_property": ["r²SCAN DFPT Γ-point phonons, permittivity and Born charges with their ground state (24 atoms, 36 k-points, further k-points of its own for the field's response): 3.2 min on 16 vCPUs (Intel Xeon).", "r²SCAN DFPT Raman tensors and χ⁽²⁾ with their ground state (24 atoms, 12 k-points, 36-point k-mesh for the density and further k-points of its own for the field's response): 2.6 min on 16 vCPUs (Intel Xeon).", "Together these used 93 vCPU-minutes."]}}